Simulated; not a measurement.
{"formula": "Y2RuPt", "space_group": "P4/mmm", "property": "relaxed structure and formation energy", "method": {"name": "r²SCAN", "program": "our DFT code", "known_error": "On alloys and other crystals with few anions or none in our tests, it missed measured formation enthalpies by 0.05 eV per atom and volumes by 1.5% on average. Its competing phases and elements may have used any of our builds. Put on one zero, their energies agreed within 0.13 meV per atom in nine of ten, but about one magnetic run in fifty ended in another state."}, "notes": ["A learned potential took the relaxation's first steps, and DFT finished it. No distortion of lower symmetry was looked for, except any that an order of spins or orbitals brings, so the crystal may be unstable against one.", "The values with spin–orbit coupling rest on a further run, with no atom moved. All the others leave it out. In our tests on six compounds, our DFT code and VASP differed by 0.01 eV per atom on average in the coupling's effect on the formation energy.", "The hull is built from a list of measured and predicted phases of these elements, in the same method. Most of those were relaxed by a learned potential and then loosely by DFT, which in a few left the potential's cell as it was.", "In our tests the cohesive energies of 22 transition metals missed by 0.4 eV per atom on average, and a compound carries its elements' errors in proportion.", "The states at the Fermi level are averaged over about 0.1 eV.", "The formation energy is relative to hcp Y (ferromagnetic in r²SCAN, unlike the real metal; the moments lower that metal by about 40 meV per Y atom), hcp Ru and fcc Pt."], "caution": "Some of these results are doubtful; see the notes after them.", "values": {"formation_energy_eV_per_atom": -0.851, "energy_above_hull_meV_per_atom": 0, "cohesive_energy_eV_per_atom": 5.9, "band_gap_eV": 0.0, "states_at_fermi_level_per_eV_per_atom": 0.25, "unenhanced_sommerfeld_coefficient_mJ_per_K2_per_mol_of_atoms": 0.6, "density_g_per_cm3": 9.72, "volume_Å3_per_atom": 20.25, "magnetic_order": "none", "formation_energy_with_spin_orbit_eV_per_atom": -0.83, "band_gap_with_spin_orbit_eV": 0.0, "states_at_fermi_level_with_spin_orbit_per_eV_per_atom": 0.25, "dimensions_of_bonding": 3, "is_polar": false, "nearest_neighbours_Å": {"Y–Ru": 2.95, "Y–Pt": 3.0}, "neighbours": {"Y": "4 Ru at 2.95 Å, 4 Pt at 3.00 Å and 6 Y (1 at 3.30, 1 at 3.45 and 4 at 3.46 Å)", "Ru": "8 Y at 2.95 Å, 2 Pt at 3.38 Å and 4 Ru at 3.46 Å", "Pt": "8 Y at 3.00 Å, 2 Ru at 3.38 Å and 4 Pt at 3.46 Å"}, "lowest_mixture_of_other_formulas": [{"formula": "Y3Ru2Pt", "space_group": "P4/mmm", "share_of_atoms": 0.75, "formation_energy_eV_per_atom": -0.671, "structure_is_from": "Alexandria"}, {"formula": "YPt", "space_group": "Pnma", "share_of_atoms": 0.25, "formation_energy_eV_per_atom": -1.351, "structure_is_from": "the Materials Project"}], "energy_above_that_mixture_meV_per_atom": -9}, "structure": {"cell": {"a": 3.464, "c": 6.753}, "sites": [["Y", "2g", 0, 0, 0.2443], ["Ru", "1c", 0.5, 0.5, 0], ["Pt", "1d", 0.5, 0.5, 0.5]], "relaxed_in": "r²SCAN", "before_relaxation": {"source": "a calculated one from the Alexandria database", "space_group": "P4/mmm", "cell": {"a": 3.48, "c": 6.8}, "sites": [["Y", "2g", 0, 0, 0.2448], ["Ru", "1c", 0.5, 0.5, 0], ["Pt", "1d", 0.5, 0.5, 0.5]]}}, "notes_on_the_results": {"notes": ["Learned potentials relaxed some other structures of this formula and put them higher, and DFT didn't calculate them, so one may still be lower. The nearest is in space group Fm-3m, and is estimated to lie about 40 meV per atom higher.", "The relaxed crystal is itself among the listed phases, one from Alexandria.", "No lower state came from starting with parallel or opposed spins.", "It has no gap, as the valence and conduction bands overlap, by at least 0.61 eV.", "With spin–orbit coupling it has no gap, as the valence and conduction bands overlap by at least 0.55 eV. Without it there is none, as they overlap by at least 0.61 eV. The two overlaps come from different k-points, so a change in them needn't all be the coupling's."]}, "run_times": {"relaxation_and_ground_state": ["The learned potential PET-MAD, first guess at the structure, which DFT may not use (4 atoms): 14 s on 4 vCPUs (AMD EPYC).", "Our DFT code, r²SCAN single point, 3 runs (4 atoms): from 7 s (128 k-points, spin-polarised) to 11 s (384 k-points, spin-polarised, light settings) on 4 vCPUs, summing to 25 s.", "Our DFT code, r²SCAN relaxation (4 atoms, 486 k-points, 5 steps): 13 s on 4 vCPUs (Intel Xeon).", "Our DFT code, r²SCAN relaxation (4 atoms, 2,560 k-points, 5 steps): 10 s on 16 vCPUs (AMD EPYC).", "Our DFT code, r²SCAN single point, 9 runs (light settings): from 5 s (4 atoms, 400 k-points) to 16 s (8 atoms, 250 k-points, spin-polarised) on 4 vCPUs (AMD EPYC), summing to 80 s.", "Our DFT code, r²SCAN single point with band energies, 3 runs (4 atoms, 512 k-points): from 7 s (bands at 39 k-points) to 10 s (bands at 256 k-points) on 4 vCPUs (AMD EPYC), summing to 24 s.", "Our DFT code, r²SCAN single point with band energies (4 atoms, 512 k-points, bands at 801 k-points): 8 s on 16 vCPUs (AMD EPYC).", "Our DFT code, r²SCAN single point with density of states (4 atoms, 1,728 k-points): 14 s on 4 vCPUs (AMD EPYC).", "Our DFT code, r²SCAN+SOC single point with density of states (4 atoms, 1,728 k-points): 15 s on 16 vCPUs (AMD EPYC).", "Our DFT code, r²SCAN+SOC single point with band energies (4 atoms, 1,728 k-points, bands at 13 k-points): 13 s on 16 vCPUs (AMD EPYC).", "Together these used 24 vCPU-minutes."]}}